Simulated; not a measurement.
{"formula": "RbBeI3", "space_group": "C2/m", "property": "refractive index and optical absorption", "method": {"name": "r²SCAN+rVV10 by independent particles, moved to HSE06's gap, without excitons, local fields, phonons or spin–orbit coupling", "program": "dft", "known_error": "In our tests on 54 crystals with direct gaps over 1.2 eV, it missed the refractive index measured below the gap by 3% on average, while Abbe numbers were about a quarter too high, and absorption near the edge was often only half the measured."}, "notes": ["If p, d or f levels of I form a band edge, spin–orbit coupling mixes them, which can brighten a weak or forbidden transition, though not one that parity forbids, and can shrink the spread between polarisations.", "The onsets rest on HSE06's gap, which is too narrow in such halides, and leave out excitons, which lower a real edge and so take back part of that error. In our tests on five, that gap lay from 1.5 eV under the measured edge of absorption to 0.3 above it.", "The remaining notes are on the crystal's structure and ground state.", "The gap of a halide in r²SCAN+rVV10 is typically 25 to 35% too narrow, by our tests.", "With spin–orbit coupling a gap in r²SCAN+rVV10 is usually too narrow, so it needn't be nearer the real one than the gap without."], "caution": "Some of these results are doubtful; see the notes after them.", "structure": {"cell": {"a": 12.401, "b": 10.182, "c": 5.948, "beta": 93.21}, "sites": [["Rb", "4i", 0.1711, 0, 0.7513], ["Be", "4g", 0, 0.3445, 0], ["I", "4i", 0.3957, 0, 0.2172], ["I", "8j", 0.1179, 0.2158, 0.2403]], "relaxed_in": "r²SCAN+rVV10", "starting_structure": "a calculated one from the Alexandria database"}, "values": {"refractive_index_at_long_wavelengths": 1.91, "electronic_permittivity": 3.64, "refractive_index_at_589_nm": 1.96, "refractive_index_at_589_nm_by_polarisation": {"at 36° from c": 1.93, "at 39° from a": 1.97, "along b": 1.97}, "birefringence_at_long_wavelengths": 0.035, "birefringence_at_589_nm": 0.04, "abbe_number": 26, "onset_of_direct_absorption_at_1_per_μm_eV": 5.18, "onset_above_band_gap_eV": 0.2, "onset_of_direct_absorption_at_10_per_μm_eV": 5.43, "direct_absorption_at_589_nm_per_μm": 0, "efficiency_of_an_ideal_solar_cell_0.5_μm_thick_by_direct_absorption_percent": 0.0}, "ground_state": {"method": "r²SCAN+rVV10", "program": "dft", "energy_above_hull_meV_per_atom": 6, "magnetic_order": "none"}, "notes_on_the_results": {"notes": ["Every transition is moved up by 0.47 eV, which makes the least direct gap 4.98 eV, as in HSE06. That is also its band gap.", "The transition across r²SCAN+rVV10's least direct gap, at Γ, is forbidden or nearly so: its Kane energy 2|p|²/m is under 0.01 eV. The first transition at that point whose mean Kane energy is 1 eV or more lies 0.06 eV higher.", "Some polarisation reaches 1 per μm at 5.08 eV, and at 5.32 eV all of them do, a spread of 0.25 eV. The first polarisation lies at 17° from a and the last at 17° from c, 87° apart.", "Up to 12 eV, the mean ε₂, smoothed by 0.1 eV, has a peak of 8.3 at 8.0 eV.", "Spin–orbit coupling, which is left out, narrows the least direct gap by 0.26 eV, and may move the onsets by as much."]}, "run_times": {"this_property": ["HSE06 single point with band energies (10 atoms, 16 k-points, bands at 2 k-points): 30 s on 16 vCPUs (Intel Xeon).", "r²SCAN+rVV10 single point with independent-particle optics (10 atoms, 48 k-points, 12-point k-mesh for the optics, 126 bands, k·p interpolation between the k-points): 77 s on 4 vCPUs (Intel Xeon).", "r²SCAN+rVV10 single point with independent-particle optics (10 atoms, 48 k-points, 1 k-point for the optics, 34 empty bands): 39 s on 4 vCPUs (Intel Xeon).", "Together these used 16 vCPU-minutes."]}}